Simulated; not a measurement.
{"material": "monolayer GaTe on VTe₂", "family": "contacts to monolayer semiconductors", "design": {"channel": "GaTe", "contact": "VTe2", "face": null}, "system": "monolayer GaTe on VTe₂", "channel": "GaTe", "contact": "VTe₂", "contact_structure": "1T", "contact_face": "(0001)", "method": "One unstrained sheet on a slab of the contact, relaxed in r²SCAN+rVV10 by our DFT code, with 0.1 eV of Gaussian smearing, from a structure that the learned potential PET-MAD had chosen and relaxed. The free sheet's HSE06 band edges, with spin–orbit shifts from r²SCAN in VASP, are placed by the electrostatic potential at the sheet's innermost atoms. The values are the cells' weighted mean.", "check_against_measurements": {"summary": "Against published spectra of 18 monolayers on clean conductors (such as those of Bruix et al.), hole barriers were 0.20 eV off (root mean square, and 0.64 at worst), and the change from one channel to another 0.13 eV off, while three monolayer transistors' electron barriers (Xing et al. and Liu et al.) were 0.16 to 0.63 eV under the calculated ones. The change from one contact to another is much less sure: in those spectra it was 0.23 eV off, no better than predicting no change (0.20), and in devices, mostly of thicker flakes that were calculated as one sheet, it was 0.34 eV off against 0.42, a gain that rests on one laboratory's series, with only 5 of 14 large calculated changes measured at half their size or more. One more measured contact gave no result, as its relaxation didn't settle. A later comparison, with one spectrum each of MoSSe, WSSe, PtTe₂, phosphorene, arsenene and PbI₂ (such as that of Sakano et al.), was worse: their hole barriers were 0.38 eV off (0.73 for phosphorene), and a change of channel 0.41 eV, against 0.73 for predicting none. Beyond those, only the dichalcogenides of Mo and W, PtSe₂, InSe and GaSe were compared. The other properties, the metallic compounds and most of the other contacts weren't.", "properties": {"electron barrier": {"bar": "missed, with an error of 0.23 eV in a change of contact in spectra, against 0.20 for predicting no change, though it met the bar in devices and, over all the spectra, for a change of channel", "least_change_taken_as_resolved": "0.45 eV"}, "hole barrier": {"bar": "missed, with an error of 0.23 eV in a change of contact in spectra, against 0.20 for predicting no change, though it met the bar in devices and, over all the spectra, for a change of channel", "least_change_taken_as_resolved": "0.45 eV"}}, "failed": {"a barrier's change between two contacts, against spectra": "an error in a change of 0.23 eV, against a bar of 0.40 and 0.20 for predicting no change, though it beat that against devices"}}, "limits": "This is an ideal, clean and static contact to an undoped sheet, unlike a metal that is evaporated straight onto one. The free sheet's edges are moved rigidly, which leaves out the contact's screening of the gap and the mixing of their states. Barriers read from transistors can be far lower. Only pure Fe, Co and Ni have spin, and no charge density wave is looked for, though a contact's free top layer can relax into one. The sheet can shift one thin slab's work function by up to about 0.3 eV.", "definitions": "The electron barrier is the sheet's conduction edge less the Fermi level, and the hole barrier the Fermi level less its valence edge. The spacing is between the two facing planes of atoms. The work of separation parts the two without letting either relax.", "free_sheet": {"structure": "GaSe type", "lattice_A": [4.064, 4.064], "ionisation_energy_eV": 5.626, "electron_affinity_eV": 3.504}, "values": {"electron_barrier_eV": 1.214, "hole_barrier_eV": 0.908, "work_function_of_slab_underside_eV": 4.825, "vacuum_level_change_on_adding_sheet_eV": -0.102, "rigid_work_of_separation_J_per_m2": 0.23, "spacing_between_outer_planes_A": 3.84}, "cells": [{"contact_thickness": "2 layers", "contact_strains": [-0.0013, -0.0013], "area_A2": 100.12, "weight": 1, "values": {"electron_barrier_eV": 1.214, "hole_barrier_eV": 0.908, "work_function_of_slab_underside_eV": 4.825, "vacuum_level_change_on_adding_sheet_eV": -0.102, "rigid_work_of_separation_J_per_m2": 0.23, "spacing_between_outer_planes_A": 3.84}, "largest_force_eV_per_A": 0.011, "structure_from_learned_potential": {"cell_A": [[-2.032, 10.558, 0.0], [-8.128, -7.039, 0.0], [0.0, 0.0, 33.108]], "symbols": ["Ga", "Ga", "Te", "Te", "Ga", "Ga", "Te", "Te", "Ga", "Ga", "Te", "Te", "Ga", "Ga", "Te", "Te", "Ga", "Ga", "Te", "Te", "Ga", "Ga", "Te", "Te", "Ga", "Ga", "Te", "Te", "Te", "Te", "Te", "Te", "Te", "Te", "Te", "Te", "Te", "V", "V", "V", "V", "V", "V", "V", "V", "V", "Te", "Te", "Te", "Te", "Te", "Te", "Te", "Te", "Te", "Te", "Te", "Te", "Te", "Te", "Te", "Te", "Te", "Te", "V", "V", "V", "V", "V", "V", "V", "V", "V", "Te", "Te", "Te", "Te", "Te", "Te", "Te", "Te", "Te"], "positions_A": [[-8.107, 5.368, 24.825], [-8.104, 5.368, 22.4], [-8.12, 7.716, 26.094], [-8.107, 7.701, 21.115], [-10.146, 8.887, 24.804], [-10.143, 8.883, 22.374], [-10.144, 11.226, 26.092], [-10.137, 11.237, 21.116], [-6.086, 8.883, 24.825], [-6.085, 8.873, 22.4], [-6.086, 11.233, 26.092], [-6.084, 11.221, 21.148], [-8.119, 12.412, 24.821], [-8.117, 12.407, 22.396], [-8.115, 14.751, 26.108], [-8.109, 14.751, 21.122], [-2.015, 8.884, 24.826], [-2.007, 8.88, 22.402], [-2.017, 11.234, 26.091], [-2.017, 11.239, 21.156], [-4.054, 12.412, 24.829], [-4.055, 12.412, 22.406], [-4.044, 14.759, 26.096], [-4.059, 14.75, 21.123], [-6.086, 15.922, 24.83], [-6.082, 15.916, 22.406], [-6.083, 18.272, 26.096], [-6.069, 18.262, 21.147], [-1.367, 7.021, 17.339], [-4.065, 4.684, 17.349], [-0.671, 3.501, 17.338], [-6.773, 2.328, 17.348], [-3.376, 1.166, 17.321], [-0.005, -0.027, 17.319], [-6.098, -1.177, 17.342], [-2.723, -2.349, 17.322], [-5.425, -4.708, 17.348], [-2.034, 5.064, 15.64], [-4.745, 2.726, 15.641], [-1.352, 1.552, 15.622], [-7.454, 0.374, 15.641], [-4.073, -0.796, 15.625], [-2.711, 8.578, 15.623], [-6.772, -3.144, 15.64], [-5.424, 6.236, 15.642], [-8.123, 3.891, 15.639], [-8.128, -1.58, 13.942], [-2.712, 3.117, 13.936], [-7.443, -5.099, 13.936], [-5.423, 0.772, 13.937], [-2.033, -0.408, 13.928], [-8.801, 1.938, 13.937], [-4.744, -2.757, 13.937], [-3.391, 6.625, 13.936], [-6.096, 4.286, 13.939], [-1.355, 7.039, 10.406], [-4.064, 4.692, 10.406], [-0.677, 3.519, 10.406], [-6.773, 2.346, 10.406], [-3.386, 1.173, 10.406], [0.0, 0.0, 10.406], [-6.096, -1.173, 10.406], [-2.709, -2.346, 10.406], [-5.418, -4.692, 10.406], [-2.032, 5.084, 8.707], [-4.741, 2.737, 8.707], [-1.355, 1.564, 8.707], [-7.45, 0.391, 8.707], [-4.064, -0.782, 8.707], [-2.709, 8.603, 8.707], [-6.773, -3.128, 8.707], [-5.418, 6.257, 8.707], [-8.128, 3.91, 8.707], [-8.128, -1.564, 7.0], [-2.709, 3.128, 7.0], [-7.45, -5.084, 7.0], [-5.418, 0.782, 7.0], [-2.032, -0.391, 7.0], [-8.805, 1.955, 7.0], [-4.741, -2.737, 7.0], [-3.386, 6.648, 7.0], [-6.096, 4.302, 7.0]]}, "structure_after_dft": {"cell_A": [[-2.032, 10.558, 0.0], [-8.128, -7.039, 0.0], [0.0, 0.0, 33.108]], "symbols": ["Ga", "Ga", "Te", "Te", "Ga", "Ga", "Te", "Te", "Ga", "Ga", "Te", "Te", "Ga", "Ga", "Te", "Te", "Ga", "Ga", "Te", "Te", "Ga", "Ga", "Te", "Te", "Ga", "Ga", "Te", "Te", "Te", "Te", "Te", "Te", "Te", "Te", "Te", "Te", "Te", "V", "V", "V", "V", "V", "V", "V", "V", "V", "Te", "Te", "Te", "Te", "Te", "Te", "Te", "Te", "Te", "Te", "Te", "Te", "Te", "Te", "Te", "Te", "Te", "Te", "V", "V", "V", "V", "V", "V", "V", "V", "V", "Te", "Te", "Te", "Te", "Te", "Te", "Te", "Te", "Te"], "positions_A": [[-8.106, 5.365, 24.802], [-8.104, 5.368, 22.376], [-8.12, 7.712, 26.057], [-8.115, 7.701, 21.094], [-10.147, 8.883, 24.783], [-10.147, 8.883, 22.352], [-10.145, 11.224, 26.056], [-10.137, 11.236, 21.096], [-6.086, 8.877, 24.796], [-6.088, 8.871, 22.37], [-6.085, 11.227, 26.052], [-6.092, 11.221, 21.124], [-8.117, 12.41, 24.801], [-8.12, 12.41, 22.374], [-8.115, 14.748, 26.074], [-8.114, 14.75, 21.096], [-2.013, 8.882, 24.796], [-2.008, 8.882, 22.37], [-2.019, 11.231, 26.05], [-2.019, 11.242, 21.13], [-4.055, 12.408, 24.798], [-4.06, 12.412, 22.372], [-4.047, 14.753, 26.058], [-4.063, 14.753, 21.098], [-6.087, 15.916, 24.804], [-6.087, 15.913, 22.378], [-6.081, 18.268, 26.053], [-6.073, 18.26, 21.124], [-1.365, 7.026, 17.277], [-4.061, 4.693, 17.286], [-0.66, 3.514, 17.276], [-6.774, 2.34, 17.284], [-3.373, 1.183, 17.244], [0.002, -0.018, 17.237], [-6.099, -1.162, 17.282], [-2.724, -2.338, 17.244], [-5.418, -4.695, 17.284], [-2.03, 5.07, 15.554], [-4.752, 2.755, 15.556], [-1.332, 1.58, 15.537], [-7.459, 0.39, 15.554], [-4.091, -0.768, 15.54], [-2.71, 8.57, 15.538], [-6.76, -3.122, 15.554], [-5.427, 6.238, 15.556], [-8.102, 3.907, 15.553], [-8.127, -1.567, 13.864], [-2.711, 3.129, 13.858], [-7.433, -5.083, 13.858], [-5.428, 0.794, 13.858], [-2.033, -0.392, 13.864], [-8.802, 1.952, 13.86], [-4.74, -2.74, 13.859], [-3.392, 6.63, 13.856], [-6.094, 4.301, 13.848], [-1.355, 7.039, 10.518], [-4.064, 4.692, 10.518], [-0.677, 3.519, 10.518], [-6.773, 2.346, 10.518], [-3.386, 1.173, 10.518], [0.0, 0.0, 10.518], [-6.096, -1.173, 10.518], [-2.709, -2.346, 10.518], [-5.418, -4.692, 10.518], [-2.032, 5.084, 8.828], [-4.741, 2.737, 8.828], [-1.355, 1.564, 8.828], [-7.45, 0.391, 8.828], [-4.064, -0.782, 8.828], [-2.709, 8.603, 8.828], [-6.773, -3.128, 8.828], [-5.418, 6.257, 8.828], [-8.128, 3.91, 8.828], [-8.128, -1.564, 7.107], [-2.709, 3.128, 7.107], [-7.45, -5.084, 7.107], [-5.418, 0.782, 7.107], [-2.032, -0.391, 7.107], [-8.805, 1.955, 7.107], [-4.741, -2.737, 7.107], [-3.386, 6.648, 7.107], [-6.096, 4.302, 7.107]]}}], "run_times": ["starting structure from the learned potential PET-MAD (82 atoms): 45 s on 16 vCPUs (AMD EPYC).", "r²SCAN+rVV10 relaxation in our DFT code (82 atoms): 1,148 s on 16 vCPUs (Intel Xeon).", "r²SCAN+rVV10 single point in our DFT code (82 atoms): 139 s on 60 vCPUs (AMD EPYC).", "r²SCAN+rVV10 single points on the whole and its two parts in our DFT code (82 atoms): 123 s on 16 vCPUs (AMD EPYC)."]}